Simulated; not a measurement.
{"formula": "TiSnNbO6", "space_group": "P-31c", "property": "orbital make-up of the electronic states", "method": {"name": "r²SCAN+U (U = 1.4 eV on Ti), with Löwdin's projections of the states", "program": "our DFT code", "known_error": "In our tests on eleven compounds of Cr to Ni, VASP's U, which acts on other orbitals than our DFT code's, gave the d states 1 to 9 points more of the valence edge, in one made the lowest empty state another band's, and moved the d states' centre up by up to 0.4 eV and the anion's p down by up to 0.6 in the five where those were compared, while another choice of orbitals often changes a share by 10 to 60% of itself."}, "notes": ["Our DFT code projects the states on free atoms' orbitals, made orthogonal by Löwdin's method, and our own script averages over energy, so counts and shares are approximate.", "A shell's centre is the mean energy of the middle 80% of its filled states, over all its element's atoms, and its marks are the means around their 10% and 90% points. Its count includes its share of the bonds, so a formally empty shell has one too.", "What a shell has below the lowest energy that is counted, as in the 2s bands of N, O and F, is left out, so its count can be short.", "Energies are from the Fermi level, and states are counted down to −12 eV, or −17 for Sn 5s. A shell may have gaps between its marks, so its centre is a mean and needn't be a level. Weight in a distant band can pull a mark far out, and the centre too.", "The U lowers the filled states of the shell that it acts on and raises the empty ones, so these figures depend on its size.", "Densities of states are of both spins, and are converged to about 5%, except beside narrow peaks and in dips. Those at the Fermi level are averaged over about 0.1 eV, so beside a steep edge they take in its tail.", "The rest of the states lies in shells that aren't named, such as most elements' outer s, or in no orbital, as between the atoms. Most metals' empty p shells aren't projected on, so their neighbours' counts and shares take in part of that weight.", "These states are calculated without spin–orbit coupling, which would split Sn 5p."], "caution": "The crystal's structure or ground state is in some doubt; see the notes after the results.", "structure": {"cell": {"a": 5.108, "c": 9.145}, "sites": [["Ti", "2c", "1/3", "2/3", 0.25], ["Sn", "2b", 0, 0, 0], ["Nb", "2d", "2/3", "1/3", 0.25], ["O", "12i", 0.0031, 0.3475, 0.1313]], "relaxed_in": "r²SCAN+U (U = 1.4 eV on Ti)", "starting_structure": "a calculated one from the Alexandria database"}, "values": {"filled_shells": {"Ti 3d": {"electrons_per_atom": 2.0, "centre_eV": -5.61, "lower_mark_eV": -7.8, "upper_mark_eV": -1.0}, "Sn 5s": {"electrons_per_atom": 0.9, "centre_eV": -7.63, "lower_mark_eV": -10.0, "upper_mark_eV": -0.2}, "Sn 5p": {"electrons_per_atom": 0.9, "centre_eV": -7.22, "lower_mark_eV": -8.1, "upper_mark_eV": -4.9}, "Nb 4d": {"electrons_per_atom": 2.6, "centre_eV": -6.44, "lower_mark_eV": -8.3, "upper_mark_eV": -2.2}, "O 2p": {"electrons_per_atom": 4.9, "centre_eV": -5.53, "lower_mark_eV": -7.9, "upper_mark_eV": -3.7}}, "states_at_the_fermi_level_per_eV_per_atom": 0.2, "mean_states_per_eV_per_atom_in_ranges_from_the_fermi_level": {"−1.5 to 0 eV": 0.074, "−0.3 to 0 eV": 0.21, "0 to 0.3 eV": 0.2, "0 to 1.5 eV": 0.51}, "shares_at_the_fermi_level_percent": {"Ti 3d": 31, "Nb 4d": 26, "Sn 5s": 18, "O 2p": 17, "Sn 5p": 2, "the rest": 6}, "states_at_the_fermi_level_per_eV_per_atom_of_its_element": {"Ti 3d": 0.56, "Sn 5s": 0.33, "Sn 5p": 0.044, "Nb 4d": 0.48, "O 2p": 0.052}}, "ground_state": {"method": "r²SCAN+U", "program": "our DFT code", "energy_above_hull_meV_per_atom": 108, "magnetic_order": "none"}, "notes_on_the_results": {"notes": ["Within 1.5 eV of the Fermi level the density of states, per eV and atom and averaged over about 0.1 eV, is highest (1.34) at the upper end of that range. Unaveraged, it is under 0.002, as in a gap or a very light band, from about −3.33 to −0.83 eV.", "The remaining notes are on the crystal's structure and ground state.", "The crystal comes out as a metal with its U, which suits insulators: a U favours moments, and an order of charges or orbitals that would open a gap can be missed."]}, "run_times": {"this_property": ["Our DFT code, r²SCAN+U single point with density of states (18 atoms, 256 k-points, 1,575-point k-mesh for the density of states): 25 s on 16 vCPUs (AMD EPYC)."]}}